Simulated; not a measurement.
{"formula": "Ca3CoN3", "space_group": "P6_3/m", "property": "magnetic ground state among collinear orders", "method": {"name": "r²SCAN", "program": "dft", "known_error": "On insulators without a U in our tests, it told rightly whether a magnet has a net moment or is an antiferromagnet in 124 of 135, missed measured ordered moments by 0.4 μB on average, and gave an order to 9 of 22 that really have none. Its competing phases and elements may have used any of our builds. Put on one zero, their energies agreed within 0.13 meV per atom in nine of ten, but about one magnetic run in fifty ended in another state."}, "notes": ["The moments are spins alone, and a site's is that within a sphere whose radius is about 0.4 of its atom's shortest bond."], "caution": "Some of these results are doubtful; see the notes after them.", "structure": {"cell": {"a": 7.178, "c": 4.942}, "sites": [["Ca", "6h", 0.3609, 0.0762, 0.25], ["Co", "2c", "1/3", "2/3", 0.25], ["N", "6h", 0.097, 0.6971, 0.25]], "relaxed_in": "r²SCAN", "starting_structure": "a calculated one from the Materials Project"}, "values": {"magnetic_order": "antiferromagnetic", "kind_of_order_is_decided_in_this_method": false, "net_moment_μB_per_formula_unit": 0.0, "site_moments_μB": {"Co": [2.22, -2.22], "N": [0.28, -0.28]}, "list_of_orders": [{"order": "the ground state's order (spins opposed in half of the Co–Co pairs at 4.83 Å and 2/3 at 7.17 Å)", "energy_meV_per_magnetic_atom": -22}, {"order": "spins opposed in 1/3 of the Co–Co pairs at 4.83 Å and 2/3 at 7.17 Å", "energy_meV_per_magnetic_atom": -10.0}, {"order": "spins opposed in half of the Co–Co pairs at 4.83 Å and none at 7.17 Å", "energy_meV_per_magnetic_atom": -9.1}, {"order": "spins opposed in 2/3 of the Co–Co pairs at 4.83 Å and 2/3 at 7.17 Å", "energy_meV_per_magnetic_atom": -0.7}, {"order": "parallel spins", "energy_meV_per_magnetic_atom": 0}, {"order": "spins opposed in all of the Co–Co pairs at 4.83 Å and none at 7.17 Å", "energy_meV_per_magnetic_atom": 15.7}]}, "ground_state": {"method": "r²SCAN", "program": "dft", "energy_above_hull_meV_per_atom": 0}, "notes_on_the_results": {"notes": ["By their coarse meshes of k-points, the list's energies can be several meV off.", "Learned potentials relaxed some other structures of this formula and put them higher, and DFT didn't calculate them, so one may still be lower.", "The magnetic order is undecided, since the states that were compared may fill their orbitals differently. The values are for the one that ends lowest. Spins are opposed in half of the Co–Co pairs at 4.82 Å and in all at 4.94 Å.", "This is the lowest state found from seven collinear starts. The list's distances and energies, per Co, are from rougher runs with fewer k-points, on the structure relaxed from parallel spins. With the two compared states relaxed and with the full k-points, this state lies 23 meV per Co below parallel spins. The list leaves out the state without moments, which lies at +872.", "This order drops a symmetry axis through the Co ions, whose partly filled d level can then take a filling of its orbitals that parallel spins may have missed. So its difference from parallel spins may not be a coupling of the spins, and the order is in doubt.", "Without a U, the gap in r²SCAN of a compound with moments on an open d shell can be several times too narrow."]}}